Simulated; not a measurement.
{"formula": "Ba4Fe3Se10", "space_group": "P2_1/c", "property": "relaxed structure and formation energy", "method": {"name": "r²SCAN+rVV10", "program": "dft", "known_error": "On compounds with a large volume per atom in our tests, it missed measured formation enthalpies by 0.06 eV per atom and volumes by 1.7% on average. Its competing phases and elements may have used any of our builds. Put on one zero, their energies agreed within 0.13 meV per atom in nine of ten, but about one magnetic run in fifty ended in another state."}, "notes": ["A learned potential took the relaxation's first steps, and DFT finished it. No distortion of lower symmetry was looked for, except any that an order of spins or orbitals brings, so the crystal may be unstable against one.", "The hull is built from a list of measured and predicted phases of these elements, in the same method. Most of those were relaxed by a learned potential and then loosely by DFT, which in a few left the potential's cell as it was.", "In our tests the cohesive energies of 22 transition metals missed by 0.4 eV per atom on average, and a compound carries its elements' errors in proportion.", "A label such as Ba1 counts that element's sites, in the structure's order.", "The formation energy is relative to bcc Ba, ferromagnetic bcc Fe and trigonal Se.", "Our list of phases has no other structure of this formula, so none was compared.", "Its gap is called direct or indirect in the zone of the magnetic cell, which is twice as large as the crystal's primitive cell and folds its bands.", "r²SCAN's large moments can open a gap in a chalcogenide or pnictide of Fe, Co or Ni that is really a metal, as FeSe is, though a real gap may also be over twice as wide.", "r²SCAN+rVV10 can choose the wrong magnetic order, or give one to a crystal that really has none."], "structure": {"cell": {"a": 8.833, "b": 8.793, "c": 12.663, "beta": 112.69}, "sites": [["Ba", "4e", 0.0605, 0.1222, 0.3341], ["Ba", "4e", 0.4695, 0.1543, 0.1537], ["Fe", "2a", 0, 0, 0], ["Fe", "4e", 0.223, 0.7117, 0.5262], ["Se", "4e", 0.0641, 0.222, 0.5889], ["Se", "4e", 0.2174, 0.6065, 0.6993], ["Se", "4e", 0.2255, 0.0109, 0.9081], ["Se", "4e", 0.3243, 0.5219, 0.089], ["Se", "4e", 0.4758, 0.2204, 0.4078]], "relaxed_in": "r²SCAN+rVV10", "before_relaxation": {"source": "a calculated one from the Materials Project", "space_group": "P2_1/c", "cell": {"a": 8.869, "b": 8.805, "c": 12.894, "beta": 112.63}, "sites": [["Ba", "4e", 0.0604, 0.1222, 0.3339], ["Ba", "4e", 0.4695, 0.1534, 0.1539], ["Fe", "2a", 0, 0, 0], ["Fe", "4e", 0.2225, 0.7104, 0.527], ["Se", "4e", 0.0622, 0.2227, 0.587], ["Se", "4e", 0.2166, 0.6071, 0.6976], ["Se", "4e", 0.2255, 0.0093, 0.9094], ["Se", "4e", 0.3234, 0.5223, 0.0879], ["Se", "4e", 0.4756, 0.2228, 0.4083]]}}, "values": {"formation_energy_eV_per_atom": -1.344, "energy_above_hull_meV_per_atom": 0, "cohesive_energy_eV_per_atom": 4.33, "band_gap_eV": 0.53, "gap_is_direct": false, "least_direct_gap_eV": 0.57, "density_g_per_cm3": 5.51, "volume_Å3_per_atom": 26.69, "magnetic_order": "antiferromagnetic", "kind_of_order_is_decided_in_this_method": true, "net_moment_μB_per_formula_unit": 0.0, "dimensions_of_bonding": 3, "is_polar": false, "nearest_neighbours_Å": {"Fe–Se": 2.4, "Se–Se": 2.47, "Fe–Fe": 2.64, "Ba–Se": 3.25}, "neighbours": {"Ba1": "10 Se (9 at 3.27 to 3.53 and 1 at 3.98 Å) and 1 Fe at 3.87 Å", "Ba2": "10 Se (9 at 3.25 to 3.52 and 1 at 3.96 Å) and 1 Fe at 3.87 Å", "Fe1": "2 Fe at 2.64 Å and 6 Se (2 at 2.66, 2 at 2.67 and 2 at 2.68 Å) [FeSe₆ octahedron, angles 85 to 95°]", "Fe2": "5 Se at 2.40 to 2.53 Å and 1 Fe at 2.64 Å", "Se1, Se2 and Se3": "2 Fe at 2.40 to 2.68 Å (62° apart) and 4 Ba at 3.27 to 3.52 Å", "Se4 and Se5": "1 Se at 2.47 Å, 1 Fe at 2.52 to 2.53 Å (Se–Se–Fe 61°) and 4 Ba (3 at 3.25 to 3.53 and 1 at 3.96 to 3.98 Å)"}, "lowest_mixture_of_other_formulas": [{"formula": "BaFe2Se4", "space_group": "I4/m", "share_of_atoms": 0.618, "formation_energy_eV_per_atom": -1.012, "structure_is_from": "the Materials Project"}, {"formula": "BaSe", "space_group": "Fm-3m", "share_of_atoms": 0.206, "formation_energy_eV_per_atom": -2.395, "structure_is_from": "the Materials Project"}, {"formula": "BaSe3", "space_group": "P-42_1m", "share_of_atoms": 0.176, "formation_energy_eV_per_atom": -1.266, "structure_is_from": "the Materials Project"}], "energy_above_that_mixture_meV_per_atom": -2}, "notes_on_the_results": {"notes": ["Through its 10 Se, Ba1 shares faces with 6 Ba and 3 Fe, edges with 2 Ba and 2 Fe, and corners with 6 Ba and 4 Fe. Through its 10 Se, Ba2 shares faces with 6 Ba and 3 Fe, edges with 2 Ba and 1 Fe, and corners with 6 Ba and 4 Fe. Through its 6 Se, Fe1 shares faces with 6 Ba and 2 Fe, and corners with 6 Ba. Through its 5 Se, Fe2 shares faces with 3 Ba and 1 Fe, edges with 3 Ba, and corners with 5 Ba.", "The relaxed crystal is itself among the listed phases, one from the Materials Project, and the Materials Project or the COD lists a sample in its space group."]}, "run_times": {"relaxation_and_ground_state": ["The learned potential PET-OMat, first guess at the structure, which DFT may not use (34 atoms): 16 s on 4 vCPUs (Intel Xeon).", "r²SCAN+rVV10 single point, 23 runs: from 16 s (34 atoms, 24 k-points, light settings) to 2.5 min (68 atoms, 3×3×3 k-mesh, spin-polarised) on 16 vCPUs (AMD EPYC), summing to 24 min.", "r²SCAN+rVV10 relaxation, 3 runs (spin-polarised): from 1.7 min (34 atoms, 24 k-points, 7 steps) to 2.5 min (34 atoms, 24 k-points, 6 steps) on 16 vCPUs (AMD EPYC), summing to 6.4 min.", "r²SCAN+rVV10 single point with band energies, 2 runs (68 atoms, 3×3×3 k-mesh, spin-polarised): 11 min (bands at 84 k-points) and 13 min (bands at 66 k-points) on 16 vCPUs (AMD EPYC).", "Together these used 14 vCPU-hours."]}}